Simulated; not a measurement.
{"formula": "C13H15ClMoO3", "space_group": "P-1", "property": "electric field gradients and quadrupole couplings", "method": {"name": "r²SCAN+rVV10", "program": "dft", "known_error": "In our tests on 74 crystals, 83 quadrupole couplings of various elements lay typically 10% from the measured ones, and within 25% four times in five, though small ones can be far off."}, "notes": ["The gradients are for atoms at rest. Vzz is the tensor's principal value of largest size. A coupling is the size of eQVzz/h, for the isotope's tabulated quadrupole moment Q (Stone, IAEA, INDC(NDS)-0833, 2021). A site's number counts its element's sites in the structure's order.", "Our tests had no ²H. Where water or a CH₃, NH₃ or NH₄ group turns, a measured coupling is an average, and can be far smaller.", "The remaining notes are on the crystal's structure and ground state.", "In a crystal of molecules, the gap in r²SCAN+rVV10 was typically 35 to 45% narrower than by G₀W₀ in our tests."], "caution": "Some of these results are doubtful; see the notes after them.", "values": {"sites": {"Mo": {"Vzz_1e21_V_per_m2": -10.6, "asymmetry": 0.8, "isotope": "95Mo", "quadrupole_coupling_size_MHz": 5.63, "highest_NQR_line_MHz": 1.54}, "H1": {"Vzz_1e21_V_per_m2": 2.8, "asymmetry": 0.04, "isotope": "2H", "quadrupole_coupling_size_MHz": 0.194, "highest_NQR_line_MHz": 0.147}, "H2": {"Vzz_1e21_V_per_m2": 2.76, "asymmetry": 0.04, "isotope": "2H", "quadrupole_coupling_size_MHz": 0.191, "highest_NQR_line_MHz": 0.145}, "H3": {"Vzz_1e21_V_per_m2": 2.77, "asymmetry": 0.04, "isotope": "2H", "quadrupole_coupling_size_MHz": 0.191, "highest_NQR_line_MHz": 0.145}, "H4": {"Vzz_1e21_V_per_m2": 2.83, "asymmetry": 0.03, "isotope": "2H", "quadrupole_coupling_size_MHz": 0.195, "highest_NQR_line_MHz": 0.148}, "H5": {"Vzz_1e21_V_per_m2": 2.78, "asymmetry": 0.03, "isotope": "2H", "quadrupole_coupling_size_MHz": 0.192, "highest_NQR_line_MHz": 0.146}, "H6": {"Vzz_1e21_V_per_m2": 2.73, "asymmetry": 0.04, "isotope": "2H", "quadrupole_coupling_size_MHz": 0.189, "highest_NQR_line_MHz": 0.144}, "H7": {"Vzz_1e21_V_per_m2": 2.75, "asymmetry": 0.02, "isotope": "2H", "quadrupole_coupling_size_MHz": 0.19, "highest_NQR_line_MHz": 0.143}, "H8": {"Vzz_1e21_V_per_m2": 2.79, "asymmetry": 0.04, "isotope": "2H", "quadrupole_coupling_size_MHz": 0.193, "highest_NQR_line_MHz": 0.146}, "H9": {"Vzz_1e21_V_per_m2": 2.78, "asymmetry": 0.03, "isotope": "2H", "quadrupole_coupling_size_MHz": 0.192, "highest_NQR_line_MHz": 0.146}, "H10": {"Vzz_1e21_V_per_m2": 2.77, "asymmetry": 0.03, "isotope": "2H", "quadrupole_coupling_size_MHz": 0.192, "highest_NQR_line_MHz": 0.145}, "H11": {"Vzz_1e21_V_per_m2": 2.83, "asymmetry": 0.03, "isotope": "2H", "quadrupole_coupling_size_MHz": 0.196, "highest_NQR_line_MHz": 0.148}, "H12": {"Vzz_1e21_V_per_m2": 2.82, "asymmetry": 0.04, "isotope": "2H", "quadrupole_coupling_size_MHz": 0.195, "highest_NQR_line_MHz": 0.148}, "H13": {"Vzz_1e21_V_per_m2": 2.82, "asymmetry": 0.04, "isotope": "2H", "quadrupole_coupling_size_MHz": 0.195, "highest_NQR_line_MHz": 0.148}, "H14": {"Vzz_1e21_V_per_m2": 2.75, "asymmetry": 0.02, "isotope": "2H", "quadrupole_coupling_size_MHz": 0.19, "highest_NQR_line_MHz": 0.143}, "H15": {"Vzz_1e21_V_per_m2": 2.77, "asymmetry": 0.03, "isotope": "2H", "quadrupole_coupling_size_MHz": 0.191, "highest_NQR_line_MHz": 0.145}, "C1": {"Vzz_1e21_V_per_m2": -6.09, "asymmetry": 0.07}, "C2": {"Vzz_1e21_V_per_m2": -6.61, "asymmetry": 0.16}, "C3": {"Vzz_1e21_V_per_m2": 1.15, "asymmetry": 0.24}, "C4": {"Vzz_1e21_V_per_m2": -6.58, "asymmetry": 0.15}, "C5": {"Vzz_1e21_V_per_m2": 2.68, "asymmetry": 0.08}, "C6": {"Vzz_1e21_V_per_m2": 1.04, "asymmetry": 0.48}, "C7": {"Vzz_1e21_V_per_m2": 2.69, "asymmetry": 0.12}, "C8": {"Vzz_1e21_V_per_m2": 3.24, "asymmetry": 0.13}, "C9": {"Vzz_1e21_V_per_m2": 1.06, "asymmetry": 0.45}, "C10": {"Vzz_1e21_V_per_m2": 2.64, "asymmetry": 0.05}, "C11": {"Vzz_1e21_V_per_m2": 1.01, "asymmetry": 0.12}, "C12": {"Vzz_1e21_V_per_m2": 2.35, "asymmetry": 0.14}, "C13": {"Vzz_1e21_V_per_m2": 0.92, "asymmetry": 0.41}, "O1": {"Vzz_1e21_V_per_m2": -1.53, "asymmetry": 0.99, "isotope": "17O", "quadrupole_coupling_size_MHz": 0.949, "highest_NQR_line_MHz": 0.251}, "O2": {"Vzz_1e21_V_per_m2": 1.27, "asymmetry": 0.88, "isotope": "17O", "quadrupole_coupling_size_MHz": 0.786, "highest_NQR_line_MHz": 0.212}, "O3": {"Vzz_1e21_V_per_m2": 1.43, "asymmetry": 0.98, "isotope": "17O", "quadrupole_coupling_size_MHz": 0.887, "highest_NQR_line_MHz": 0.236}, "Cl": {"Vzz_1e21_V_per_m2": 18.3, "asymmetry": 0.08, "Vzz_axis": "towards a neighbouring Mo", "isotope": "35Cl", "quadrupole_coupling_size_MHz": 36.2, "highest_NQR_line_MHz": 18.1}}}, "structure": {"cell": {"a": 6.666, "b": 8.034, "c": 14.298, "alpha": 101, "beta": 93.98, "gamma": 114.25}, "sites": [["Mo", "2i", 0.0705, 0.0572, 0.2622], ["H", "2i", -0.0031, 0.606, 0.1196], ["H", "2i", 0.0374, 0.7409, 0.032], ["H", "2i", 0.1236, 0.6092, 0.2711], ["H", "2i", 0.2168, 0.7626, 0.3878], ["H", "2i", 0.2355, 0.6604, 0.0645], ["H", "2i", 0.23, 0.0273, 0.0062], ["H", "2i", 0.2628, 0.5556, 0.7601], ["H", "2i", 0.3341, 0.2657, 0.0711], ["H", "2i", 0.3249, 0.8581, 0.5649], ["H", "2i", 0.4083, 0.7185, 0.3206], ["H", "2i", 0.412, 0.0929, 0.47], ["H", "2i", 0.3833, 0.5155, 0.6568], ["H", "2i", 0.4232, 0.6839, 0.5492], ["H", "2i", 0.5201, 0.1639, 0.0459], ["H", "2i", 0.4874, 0.4716, 0.2279], ["C", "2i", 0.0621, 0.0757, 0.6396], ["C", "2i", 0.0717, 0.2674, 0.3633], ["C", "2i", 0.121, 0.7159, 0.0924], ["C", "2i", 0.2283, 0.1323, 0.8107], ["C", "2i", 0.2447, 0.892, 0.1702], ["C", "2i", 0.2563, 0.7398, 0.3151], ["C", "2i", 0.2944, 0.9022, 0.2711], ["C", "2i", 0.3441, 0.0786, 0.1578], ["C", "2i", 0.3548, 0.1364, 0.065], ["C", "2i", 0.4233, 0.0965, 0.3206], ["C", "2i", 0.4208, 0.5866, 0.7331], ["C", "2i", 0.4495, 0.2063, 0.2509], ["C", "2i", 0.4742, 0.8342, 0.5753], ["O", "2i", 0.0865, 0.392, 0.4228], ["O", "2i", 0.1443, 0.1557, 0.5831], ["O", "2i", 0.3897, 0.2523, 0.8562], ["Cl", "2i", 0.0206, 0.7503, 0.8388]], "relaxed_in": "r²SCAN+rVV10", "starting_structure": "a measured one from the Crystallography Open Database"}, "ground_state": {"method": "r²SCAN+rVV10", "program": "dft", "energy_above_hull_meV_per_atom": 171, "magnetic_order": "none"}, "notes_on_the_results": {"notes": ["By Löwdin's projections, Cl's p orbital along the axis of Vzz holds 1.64 electrons, and the two across it 1.94 each on average. These counts move charge from anions to cations, so they compare only between sites with like neighbours, and to about 0.03 electron. In our tests such counts followed large changes of a gradient, but not always those of about 10%.", "Where the asymmetry is near 1, Vzz's sign and axis say little.", "The remaining notes are on the crystal's structure and ground state.", "Its volume ends 5% smaller than in the measured structure from which it began. The calculation leaves out thermal and zero-point expansion."]}, "run_times": {"this_property": ["r²SCAN+rVV10 single point with electric field gradients (66 atoms, 72 k-points): 51 s on 16 vCPUs (Intel Xeon).", "r²SCAN+rVV10 single point (66 atoms, 72 k-points): 35 s on 16 vCPUs (AMD EPYC).", "Together these used 23 vCPU-minutes."]}}